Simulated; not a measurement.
{"formula": "La3Pd4Zn4", "space_group": "Immm", "property": "vacancy", "of": {"defect": "La vacancy", "site": ["La", "4j", 0.5, 0, 0.3697], "charge": 0}, "method": {"name": "r²SCAN supercell, relaxed in a fixed cell", "program": "dft", "known_error": "In 25 pure metals the vacancy's energy was 0.3 eV from the measured one on average and up to 1.1 eV off; no alloy or metallic compound was checked, and of magnetic compounds only two oxides, whose O vacancies were 0.3 and 0.9 eV too high."}, "notes": ["It is in a supercell of 55 atoms that repeats every 10.3 Å.", "In the compound the chemical potential of La is at most its element's, and wherever it is lower, the vacancy costs less by as much.", "An element's sites are numbered in the order in which the structure lists them."], "values": {"formation_energy_with_its_atom_put_in_its_element_eV": 2.92, "the_same_with_no_atom_moved_eV": 3.32, "element_as": "double hcp La (space group P6_3/mmc)", "change_of_net_moment_muB": 0.0}, "structure": {"cell": {"a": 4.198, "b": 7.426, "c": 14.443}, "sites": [["La", "2a", 0, 0, 0], ["La", "4j", 0.5, 0, 0.3697], ["Pd", "4h", 0, 0.1981, 0.5], ["Pd", "4i", 0, 0, 0.2162], ["Zn", "8l", 0, 0.3103, 0.3272]], "relaxed_in": "r²SCAN", "starting_structure": "a calculated one from the Materials Project"}, "ground_state": {"method": "r²SCAN", "program": "dft", "energy_above_hull_meV_per_atom": 0, "magnetic_order": "none"}, "notes_on_the_results": {"notes": ["Of the sites that DFT relaxed, the cheapest is La2.", "Relaxing moves the nearest atoms: 6 Pd by under 0.01 Å on average; 6 Zn by 0.22 Å inwards on average.", "A learned potential (PET-OMat) gave DFT its first guesses. It also pushed the atoms around this vacancy to look for other minima, and the lowest that it reached in that way led DFT to a higher form. Also relaxed: La2 from a pushed guess, 0.23 eV higher (its largest move is Pd's 2.77 Å and its shortest new contact is Zn–Zn at 2.65 Å); La1, 0.87 eV higher (its largest move is Pd's 0.12 Å). That comparison is only on the relaxation's coarser k-points."]}, "run_times": {"this_property": ["The learned potential PET-OMat, relaxations of a supercell with a vacancy (54 atoms, 2 defect positions): 31 s on 16 vCPUs (AMD EPYC).", "r²SCAN relaxation in a fixed cell, 4 runs (18 k-points): from 29 s (54 atoms, 4 steps) to 2.9 min (54 atoms, 7 steps) on 16 vCPUs, summing to 4.7 min.", "r²SCAN single point, 9 runs (54 atoms): from 27 s (18 k-points, spin-polarised) to 4.7 min (147 k-points) on 16 vCPUs, summing to 11 min.", "r²SCAN single point, 2 runs (11 atoms): 10 s (90 k-points) and 2.6 min (735 k-points) on 4 vCPUs (AMD EPYC 9R45).", "Together these used 4.6 vCPU-hours.", "Its runs, timed or not, include those on the perfect crystal, but not any shared ones behind its element's energy."]}}